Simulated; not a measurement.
{"formula": "C7H5Cl3O", "space_group": "P2_1/c", "property": "effective masses", "method": {"name": "r²SCAN+rVV10 without spin–orbit coupling or phonons, as the bare bands' conductivity masses, averaged over each edge's carriers at 300 K", "program": "The DFT code and BoltzTraP2 26.3.1"}, "notes": ["A carrier's mass is the harmonic mean over directions.", "The distance to the next band is the least at one k-point, among the states within 0.1 eV of the edge.", "Values are capped at 50 mₑ. A heavier mass is only rough, and the interpolation's noise can make it far too light.", "Coordinates of k are in the reciprocal axes of the conventional cell.", "The remaining notes are on the crystal's structure and ground state.", "In a crystal of molecules, the gap in r²SCAN+rVV10 was typically 35 to 45% narrower than by G₀W₀ in our tests."], "structure": {"cell": {"a": 14.618, "b": 3.904, "c": 16.012, "beta": 119.75}, "sites": [["C", "4e", 0.0266, 0.193, 0.1129], ["C", "4e", 0.2099, 0.091, 0.1944], ["C", "4e", 0.2518, 0.0245, 0.2926], ["C", "4e", 0.2745, 0.2375, 0.6665], ["C", "4e", 0.3532, 0.1209, 0.3607], ["C", "4e", 0.3764, 0.1381, 0.7328], ["C", "4e", 0.4141, 0.2109, 0.8292], ["H", "4e", 0.0274, 0.2351, 0.1807], ["H", "4e", 0.0445, 0.5573, 0.4379], ["H", "4e", 0.0319, 0.0619, 0.583], ["H", "4e", 0.3835, 0.0642, 0.436], ["H", "4e", 0.4242, 0.004, 0.7091], ["O", "4e", 0.1135, 0.5235, 0.6281], ["Cl", "4e", 0.1741, 0.684, 0.83], ["Cl", "4e", 0.2262, 0.145, 0.5466], ["Cl", "4e", 0.4585, 0.5864, 0.5879]], "relaxed_in": "r²SCAN+rVV10", "starting_structure": "a measured one from the Crystallography Open Database"}, "values": {"electron_mass_mₑ": 6.8, "electron_masses_by_direction_mₑ": {"along b": 4.0, "at 3° from a": 6.4, "at 3° from the normal to the ab plane": 25}, "electron_density_of_states_mass_mₑ": 6.4, "effective_density_of_conduction_states_at_300_K_per_cm3": 4e+20, "conduction_bottom_at": "near k = (0.42, 0, −0.55)", "distance_to_the_next_conduction_band_eV": 0.0, "hole_mass_mₑ": 17, "hole_masses_by_direction_mₑ": {"along b": 6.9, "at 5° from [101]": 42, "at 11° from [10−1]": "over 50"}, "hole_density_of_states_mass_mₑ": 19, "effective_density_of_valence_states_at_300_K_per_cm3": 2e+21, "valence_top_at": "near k = (0.42, 0, −0.55)", "distance_to_the_next_valence_band_eV": 0.0}, "ground_state": {"method": "r²SCAN+rVV10", "program": "dft", "energy_above_hull_meV_per_atom": 279, "magnetic_order": "none"}, "notes_on_the_results": {"notes": ["Holes, whose edge lies at a point near k = (0.42, 0, −0.55): 6.86 mₑ along b, 41.9 at 5° from [101] and 140 at 11° from [10−1], with a harmonic mean of 17.0. Their density-of-states mass, with all bands and valleys, is 18.6 mₑ. Two bands meet at the edge, to within 5 meV."], "on_the_method": {"known_error": "We have no test on crystals of molecules or on bands as narrow as its electrons' and holes', whose masses depend strongly on the functional, and whose real carriers often hop as small polarons."}}, "run_times": {"this_property": ["r²SCAN+rVV10 single point with band energies, 6 runs (64 atoms, 18 k-points): from 8 s (bands at 2 k-points) to 3.0 min (bands at 320 k-points) on 16 vCPUs, summing to 5.8 min.", "BoltzTraP2, band interpolation and Boltzmann transport (64 atoms, 16 bands, 190 irreducible k-points): 5 s on 4 vCPUs (Intel Xeon).", "Together these used 94 vCPU-minutes."]}}